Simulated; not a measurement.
{"formula": "Cs2GeTe4", "space_group": "Pnma", "property": "relaxed structure and formation energy", "method": {"name": "r²SCAN+rVV10", "program": "dft"}, "notes": ["A learned potential took the relaxation's first steps, and DFT finished it. No distortion of lower symmetry was looked for, except any that an order of spins or orbitals brings, so the crystal may be unstable against one.", "The values with spin–orbit coupling rest on a further run, with no atom moved. All the others leave it out.", "The hull is built from a list of measured and predicted phases of these elements, in the same method. Most of those were relaxed by a learned potential and then loosely by DFT, which in a few left the potential's cell as it was.", "A label such as Te1 counts that element's sites, in the structure's order.", "The formation energy is relative to bcc Cs, diamond Ge and trigonal Te.", "Without spin–orbit coupling, a narrow gap in r²SCAN+rVV10 of a compound of Sb, Te, Hg or Tl can be too wide as well as too narrow."], "caution": "Some of these results are doubtful; see the notes after them.", "values": {"formation_energy_eV_per_atom": -0.727, "energy_above_hull_meV_per_atom": 0, "cohesive_energy_eV_per_atom": 2.96, "band_gap_eV": 0.66, "gap_is_direct": false, "least_direct_gap_eV": 0.68, "density_g_per_cm3": 5.09, "volume_Å3_per_atom": 39.58, "magnetic_order": "none", "formation_energy_with_spin_orbit_eV_per_atom": -0.725, "band_gap_with_spin_orbit_eV": 0.6, "least_direct_gap_with_spin_orbit_eV": 0.63, "dimensions_of_bonding": 3, "is_polar": false, "nearest_neighbours_Å": {"Ge–Te": 2.57, "Cs–Te": 3.85}, "neighbours": {"Cs": "9 Te at 3.85 to 4.16 Å and 1 Cs at 4.14 Å", "Ge": "4 Te (1 at 2.57, 1 at 2.59 and 2 at 2.67 Å) [GeTe₄ tetrahedron, angles 97 to 118°]", "Te1": "1 Ge at 2.59 Å and 4 Cs (2 at 3.85 and 2 at 3.86 Å)", "Te2": "1 Ge at 2.57 Å and 6 Cs (2 at 4.04, 2 at 4.08 and 2 at 4.16 Å)", "Te3": "1 Ge at 2.67 Å, 1 Te at 2.82 Å (Ge–Te–Te 89°) and 4 Cs at 3.86 to 4.02 Å"}, "lowest_mixture_of_other_formulas": [{"formula": "Cs4GeTe6", "space_group": "P2_1/c", "share_of_atoms": 0.524, "formation_energy_eV_per_atom": -0.876, "structure_is_from": "the Materials Project"}, {"formula": "CsGeTe3", "space_group": "Cc", "share_of_atoms": 0.476, "formation_energy_eV_per_atom": -0.54, "structure_is_by_analogy": true}], "energy_above_that_mixture_meV_per_atom": -11}, "measured": ["Measured on Cs2GeTe4 (orthorhombic): density 5.06 g/cm³ (single crystal, X-ray density from lattice parameters)."], "structure": {"cell": {"a": 12.548, "b": 11.559, "c": 7.642}, "sites": [["Cs", "8d", 0.1447, 0.0573, 0.0965], ["Ge", "4c", 0.4381, 0.25, 0.9931], ["Te", "4c", 0.2891, 0.25, 0.7582], ["Te", "4c", 0.3817, 0.25, 0.3162], ["Te", "8d", 0.0696, 0.0767, 0.5861]], "relaxed_in": "r²SCAN+rVV10", "before_relaxation": {"source": "a calculated one from the Materials Project", "space_group": "Pnma", "cell": {"a": 12.849, "b": 11.681, "c": 7.764}, "sites": [["Cs", "8d", 0.1464, 0.0551, 0.0974], ["Ge", "4c", 0.436, 0.25, 0.994], ["Te", "4c", 0.2899, 0.25, 0.7654], ["Te", "4c", 0.3839, 0.25, 0.3125], ["Te", "8d", 0.0658, 0.0782, 0.5841]]}}, "notes_on_the_results": {"notes": ["With a gap as narrow as this crystal's, r²SCAN+rVV10 can put the wrong valley lowest, as it does in Ge.", "Learned potentials relaxed some other structures of this formula and put them higher, and DFT didn't calculate them, so one may still be lower. The nearest are in space groups P2_1/c and C2/m, and are estimated to lie about 10 and 15 meV per atom higher.", "The relaxed crystal is itself among the listed phases, one from the Materials Project, and the Materials Project or the COD lists a sample in its space group.", "No moments survive from a start with parallel spins.", "The band gap is indirect, from Γ to a point near k = (0, 0, 0.13). At their nearest, the two edges' k-points lie 0.11 Å⁻¹ apart. The least direct gap lies at Γ. Here k is in the reciprocal axes of the conventional cell."], "on_the_method": {"known_error": "On compounds with a large volume per atom in our tests, it missed measured formation enthalpies by 0.06 eV per atom and volumes by 1.7% on average. Its competing phases and elements may have used any of our builds. Put on one zero, their energies agreed within 0.13 meV per atom in nine of ten, but about one magnetic run in fifty ended in another state."}}, "run_times": {"relaxation_and_ground_state": ["r²SCAN+rVV10 single point, 2 runs (28 atoms, 12 k-points): 48 s (spin-polarised) and 88 s on 4 vCPUs.", "r²SCAN+rVV10 relaxation, 2 runs (28 atoms): 24 s (54 k-points, 2 steps) and 46 s (16 k-points, 9 steps) on 16 vCPUs.", "r²SCAN+rVV10 single point with band energies, 2 runs (28 atoms, 24 k-points): 16 s (bands at 7 k-points) and 47 s (bands at 57 k-points) on 16 vCPUs.", "r²SCAN+rVV10 single point with band energies, 2 runs (28 atoms, 24 k-points): 39 s (bands at 10 k-points) and 63 s (bands at 7 k-points) on 4 vCPUs.", "r²SCAN+rVV10+SOC single point with band energies (28 atoms, 12 k-points, bands at 14 k-points): 4 s on one H100 GPU.", "Together these used 51 vCPU-minutes and 4 s of an H100."]}}